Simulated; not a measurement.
{"formula": "SrZnF5", "space_group": "C2/c", "property": "band gap and magnetic moments under pressure", "method": {"name": "r²SCAN, from cells of slightly less and more volume with the shape and atoms relaxed, at 0 K", "program": "dft", "known_error": "In our tests of r²SCAN on nine mostly stiff crystals without moments, the gap's dE/d ln V was on average 1.0 eV from the measured one and its dE/dP 7 meV per GPa, though a soft crystal's error per GPa can be many times that, and those tests say nothing of a magnet's slopes."}, "notes": ["The remaining notes are on the crystal's structure and ground state.", "r²SCAN can choose the wrong magnetic order, or give one to a crystal that really has none."], "caution": "Some of these results are doubtful; see the notes after them.", "values": {"gap_slope_with_pressure_meV_per_GPa": null, "gap_slope_with_log_volume_eV": null, "least_direct_gap_slope_with_log_volume_eV": null, "log_moment_slope_with_log_volume": null, "hydrostatic_bulk_modulus_GPa": null}, "structure": {"cell": {"a": 9.33, "b": 6.565, "c": 8.013, "beta": 115.43}, "sites": [["Sr", "4e", 0, 0.4487, 0.25], ["Zn", "4a", 0, 0, 0], ["F", "4e", 0, 0.069, 0.25], ["F", "8f", 0.008, 0.291, 0.9721], ["F", "8f", 0.2166, 0.013, 0.6098]], "relaxed_in": "r²SCAN", "starting_structure": "a calculated one from the Alexandria database"}, "ground_state": {"method": "r²SCAN", "program": "dft", "energy_above_hull_meV_per_atom": 59, "band_gap_eV": 0.22, "magnetic_order": "antiferromagnetic"}, "notes_on_the_results": {"notes": ["Under pressure the cell has a strain that costs next to nothing, so no slope is given.", "Its elastic constants didn't settle whether the structure is mechanically stable, and these results are for it with its symmetry kept.", "The remaining notes are on the crystal's structure and ground state.", "In r²SCAN, a gap as narrow as this crystal's is often half the real one, or less."]}, "run_times": {"this_property": ["r²SCAN relaxation in a fixed cell, 7 runs (28 atoms, 105 k-points, spin-polarised): from 31 s (1 step) to 3.0 min (13 steps) on 16 vCPUs (AMD EPYC), summing to 9.3 min."]}}